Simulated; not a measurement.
{"formula": "AuS", "space_group": "C2/m", "property": "Bader charges", "method": {"name": "r²SCAN+rVV10, with Bader's analysis of the density", "program": "our DFT code", "known_error": "In our tests on over 100 crystals, our DFT code's and VASP's mean charges of an element differed by 0.01 e in the median, and by about 0.3 e at most, in perchlorates, where our DFT code's match a calculation with all the electrons."}, "notes": ["Sites are numbered by element in the order of the structure's list, and are given only where an element's atoms differ by 0.05 e or more.", "A Bader charge is not an oxidation state: in a salt it's usually smaller, and in an alloy it also counts how the atoms share the space.", "Our own script averages the atoms' charges, and gives any maximum of the density on a bond between two like atoms of a non-metal or metalloid to those atoms.", "The values leave out spin–orbit coupling."], "caution": "The crystal's structure or ground state is in some doubt; see the notes after the results.", "structure": {"cell": {"a": 8.185, "b": 3.503, "c": 6.198, "beta": 103.95}, "sites": [["Au", "2a", 0, 0, 0], ["Au", "2d", 0, 0.5, 0.5], ["S", "4i", 0.1454, 0, 0.7252]], "relaxed_in": "r²SCAN+rVV10", "starting_structure": "a calculated one from the Open Quantum Materials Database"}, "values": {"mean_charges_e": {"Au": 0.3, "S": -0.3}, "charges_of_unlike_sites_e": {"Au1": 0.18, "Au2": 0.42}, "mean_basin_volumes_Å3": {"Au": 22.5, "S": 20.6}}, "ground_state": {"method": "r²SCAN+rVV10", "program": "our DFT code", "energy_above_hull_meV_per_atom": 0, "magnetic_order": "none"}, "notes_on_the_results": {"notes": ["The remaining notes are on the crystal's structure and ground state.", "At its size, the gap in r²SCAN+rVV10 is typically 20 to 40% too narrow, by our tests, and can be under half the real one."]}, "run_times": {"this_property": ["Our DFT code, r²SCAN+rVV10 single point with Bader charges (4 atoms, 480 k-points): 12 s on 4 vCPUs (AMD EPYC)."]}}